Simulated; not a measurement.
{"formula": "Ba2Rh3AgBi4", "space_group": "P-4m2", "property": "Bader charges", "method": {"name": "r²SCAN+rVV10, with Bader's analysis of the density", "program": "our DFT code", "known_error": "In our tests on over 100 crystals, our DFT code's and VASP's mean charges of an element differed by 0.01 e in the median, and by about 0.3 e at most, in perchlorates, where our DFT code's match a calculation with all the electrons."}, "notes": ["Sites are numbered by element in the order of the structure's list, and are given only where an element's atoms differ by 0.05 e or more.", "A Bader charge is not an oxidation state: in a salt it's usually smaller, and in an alloy it also counts how the atoms share the space.", "Our own script averages the atoms' charges, and gives any maximum of the density on a bond between two like atoms of a non-metal or metalloid to those atoms.", "Electrons between the atoms, as in an electride, count as an atom's unless the density has a maximum there.", "The values leave out spin–orbit coupling."], "values": {"mean_charges_e": {"Ba": 1.26, "Rh": -0.7, "Ag": -0.24, "Bi": -0.04}, "charges_of_unlike_sites_e": {"Rh1": -0.61, "Rh2": -0.75, "Bi1": 0.06, "Bi2": 0.06, "Bi3": -0.15}, "mean_basin_volumes_Å3": {"Ba": 26.5, "Rh": 23.4, "Ag": 21.8, "Bi": 27.5}}, "structure": {"cell": {"a": 4.879, "c": 10.718}, "sites": [["Ba", "2g", 0, 0.5, 0.2468], ["Rh", "1a", 0, 0, 0], ["Rh", "2g", 0, 0.5, 0.6167], ["Ag", "1b", 0.5, 0.5, 0], ["Bi", "1c", 0.5, 0.5, 0.5], ["Bi", "1d", 0, 0, 0.5], ["Bi", "2g", 0, 0.5, 0.8682]], "relaxed_in": "r²SCAN+rVV10", "starting_structure": "a calculated one from the Alexandria database"}, "ground_state": {"method": "r²SCAN+rVV10", "program": "our DFT code", "energy_above_hull_meV_per_atom": 60, "magnetic_order": "none"}, "run_times": {"this_property": ["Our DFT code, r²SCAN+rVV10 single point with Bader charges (10 atoms, 384 k-points): 48 s on 4 vCPUs (AMD EPYC)."]}}